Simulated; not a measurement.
{"material": "amorphous SiO₂/largely crystalline HfO₂ with an oxide layer of U", "family": "dipole layers between amorphous silica and largely crystalline hafnia", "design": {"dopant": "U", "codopant": null, "share": 50}, "added_cations_1e14_per_cm2": {"U": 7.26}, "method": "Learned potentials made this structure. NEP89 quenched the two films, and PET-MAD relaxed them, and then, with every mass set to 25 u, melted the middle of the stack at 5000 K, held it at 3200 K for 4.5 ps, cooled it to 1400 K in 9 ps and then to 100 K, and relaxed it. r²SCAN at 500 eV (PAW, Γ point, dipole correction) then relaxed it for up to 12 steps, towards 0.12 eV/Å. Atoms tagged 0 stayed where the potentials put them, and those tagged 2 moved as one body. The undoped stacks' and crystalline oxides' values were calculated beforehand in the DFT code, with the same PAW files. A threshold shift is the vacuum step of a blank, which is the same stack with a layer of HfO₂, less this stack's.", "check_against_measurements": "This method missed its check: for six elements, differences between mean shifts were 0.32 V off, where 0.25 was allowed and predicting no change gives 0.44. That supports a large change's direction, and not its size. The other quantities are unchecked. No measured shift was compared for U.", "limits": "There is no silicon channel, gate metal or fixed charge, and the layer was put at the interface by hand. The potentials have no explicit long-range electrostatics. PET-MAD's energies favour large dipoles more than r²SCAN's do, so it probably exaggerates differences between layers. The slab's free faces can set its gap. The melt's height is fixed by an assumed volume for each oxide, which the added thickness mostly repeats.", "note": "This is one small glass. Its step scatters from glass to glass by 0.6 to 1.2 V, depending on the layer, so only the mean of many is a prediction. A state's shares are as the DFT code divides it among the atoms, and another division would give other shares.", "zero_of_the_shifts": "The blank only adds HfO₂ to HfO₂, which should shift nothing, yet its vacuum step lies 0.26 ± 0.05 V from that of the stack with no layer, for an unknown cause. So the zero of these shifts is unsure by about that much, and those from the blank were mostly more negative than the measured ones.", "threshold_shift_of_all_cells_V": {"mean": -0.264, "standard_error": 0.067, "cells": 119, "mean_from_the_stack_with_no_layer": -0.005}, "r2SCAN": {"vacuum_step_hafnia_less_silica_eV": -0.877, "slab_gap_eV": 1.38, "highest_filled_state_shares": {"Si": 0.0, "O": 0.92, "Hf": 0.05, "U": 0.03}, "lowest_empty_state_shares": {"Si": 0.0, "O": 0.09, "Hf": 0.0, "U": 0.91}, "threshold_shift_V": -0.364, "largest_force_left_eV_per_angstrom": 0.062, "dopants": {"U": {"effective_coordination_number": 4.27, "oxygen_bond_angstrom": 2.003, "share_of_its_oxygens_on_Si": 0.22, "share_of_its_oxygens_on_Hf": 0.5}}, "Si_O_Si_bridges": 41, "oxygens_on_one_Si": 14, "O_O_bonds": 0}, "structure_from_the_learned_potentials": {"cell_angstrom": [10.5, 10.5, 30.0], "elements": "Si Si O O O O Si Si O Si Si Si O O Si O O O O O Si Si Si O Si Si O O Si Si O Si O O O O O Si Si O O O O O O O O O O O Si O Si O O O Si O O O Si O O O O O O O O Si Si O O O O O Hf Hf Hf O O O Hf O O O O O Hf O Hf O Hf O O O O Hf O O Hf O Hf Hf Hf O O Hf Hf O Hf O O O O O Hf O O O O O Hf Hf Hf O Hf O Hf O O O O O O Hf O O O O O Hf O Hf O O O O U U O O O O O O U O O O U O U O U O O O O O U O O O U O", "tags": "11101110100010000010101010011111000100001110011001001010010111100110010111211111121212222121212112221222111211222212111221212112221111222222112111111111111111111111111111111111", "positions_angstrom": [[1.875, 9.952, 12.271], [8.198, 0.985, 8.985], [1.813, 5.718, 9.324], [2.651, 1.291, 7.003], [3.361, 0.899, 19.272], [8.516, 0.596, 12.343], [4.012, 6.534, 11.212], [8.625, 1.405, 5.893], [7.27, 8.304, 12.835], [2.862, 2.906, 6.933], [1.826, 6.92, 8.286], [10.411, 3.842, 5.844], [4.1, 5.156, 10.324], [6.499, 3.457, 7.167], [7.624, 4.631, 7.211], [4.256, 3.054, 6.012], [7.015, 5.874, 6.387], [8.949, 10.359, 5.471], [5.517, 7.018, 11.791], [7.37, 8.236, 5.345], [9.839, 0.483, 11.379], [3.783, 0.12, 7.04], [2.749, 4.461, 9.72], [3.461, 9.398, 6.009], [6.508, 8.318, 11.377], [7.291, 8.768, 8.551], [8.755, 1.414, 7.537], [9.698, 4.114, 10.574], [0.38, 3.429, 11.489], [8.143, 3.962, 10.07], [9.906, 1.875, 14.922], [6.875, 3.734, 12.792], [2.096, 7.242, 5.14], [6.136, 8.044, 7.661], [7.091, 1.838, 5.407], [3.02, 6.167, 12.414], [9.135, 4.276, 6.756], [0.604, 6.722, 5.627], [6.324, 7.329, 6.198], [3.176, 3.6, 8.392], [0.165, 1.843, 11.395], [2.268, 0.658, 13.276], [7.812, 2.381, 9.725], [7.843, 4.937, 8.774], [9.776, 2.42, 5.262], [7.322, 8.015, 10.004], [1.623, 8.383, 8.982], [1.421, 3.504, 6.427], [3.222, 7.095, 7.463], [7.181, 4.371, 11.308], [3.409, 7.758, 5.985], [8.639, 8.682, 7.592], [9.698, 3.371, 14.271], [4.869, 7.239, 5.476], [3.766, 7.84, 10.254], [10.0, 7.893, 5.362], [8.78, 8.806, 5.944], [2.57, 10.15, 10.802], [7.026, 10.352, 8.799], [8.288, 3.413, 13.5], [1.134, 7.73, 17.666], [6.193, 8.057, 15.733], [1.847, 3.69, 10.825], [5.224, 0.85, 6.816], [3.758, 9.966, 8.501], [0.289, 3.805, 13.085], [6.099, 4.874, 13.657], [0.204, 5.249, 5.007], [0.657, 6.54, 7.245], [2.946, 9.115, 9.633], [5.748, 2.313, 6.295], [9.332, 0.221, 9.866], [0.564, 2.803, 17.164], [3.116, 2.356, 17.117], [8.01, 2.533, 24.988], [4.081, 2.332, 14.802], [10.184, 4.558, 17.424], [4.87, 4.411, 20.783], [7.613, 6.06, 19.676], [5.014, 10.275, 13.797], [2.879, 4.923, 15.84], [2.76, 6.038, 24.981], [0.09, 7.647, 20.823], [10.452, 2.536, 24.931], [5.052, 6.043, 17.092], [8.012, 6.032, 24.983], [2.753, 9.537, 24.985], [10.405, 7.789, 22.974], [9.156, 7.785, 24.56], [0.627, 7.046, 14.469], [6.57, 9.533, 23.46], [3.855, 9.563, 21.156], [9.157, 0.782, 24.563], [1.094, 5.961, 21.406], [7.683, 4.28, 23.171], [9.06, 9.295, 15.196], [1.095, 4.218, 19.154], [3.904, 0.784, 24.561], [5.156, 0.783, 22.976], [7.685, 0.781, 23.175], [10.392, 0.878, 20.869], [5.156, 7.782, 22.974], [3.904, 7.786, 24.558], [3.906, 4.285, 24.562], [6.537, 0.855, 17.022], [0.692, 9.557, 21.321], [0.647, 1.046, 18.995], [1.32, 6.038, 23.455], [6.358, 6.828, 13.974], [6.38, 6.099, 21.335], [6.57, 6.032, 23.459], [7.684, 7.784, 23.173], [5.156, 4.284, 22.978], [10.407, 0.784, 22.975], [3.822, 2.643, 20.971], [10.453, 6.037, 24.928], [4.795, 7.837, 20.848], [0.024, 8.918, 17.305], [6.218, 0.908, 19.179], [2.434, 7.789, 23.166], [2.435, 0.788, 23.169], [3.947, 8.394, 18.768], [6.569, 2.53, 23.461], [7.641, 2.525, 19.753], [1.317, 9.538, 23.455], [1.158, 2.52, 21.236], [4.804, 0.79, 20.848], [10.448, 9.538, 24.93], [1.32, 2.537, 23.457], [2.759, 2.537, 24.986], [4.317, 7.009, 14.532], [9.146, 5.945, 20.94], [6.498, 4.305, 19.513], [6.258, 7.692, 19.272], [5.195, 9.533, 24.928], [9.157, 4.282, 24.558], [5.201, 2.533, 24.934], [5.202, 6.037, 24.934], [8.005, 9.534, 24.993], [2.435, 4.286, 23.171], [6.38, 2.414, 21.321], [10.38, 4.343, 20.842], [10.406, 4.283, 22.972], [7.463, 9.468, 19.593], [9.14, 2.702, 21.044], [3.867, 6.098, 20.799], [9.68, 4.382, 15.529], [4.844, 10.351, 16.777], [3.402, 0.625, 15.092], [2.417, 7.03, 14.349], [8.627, 0.506, 20.065], [1.38, 0.485, 16.207], [3.046, 9.336, 15.228], [2.49, 7.59, 16.765], [8.854, 8.115, 19.859], [0.265, 6.422, 17.18], [2.365, 2.522, 19.137], [8.177, 6.56, 17.598], [7.087, 0.856, 15.103], [7.474, 9.584, 17.543], [10.21, 0.977, 16.834], [6.13, 2.303, 12.66], [8.761, 7.87, 16.293], [3.839, 4.049, 18.84], [4.304, 4.004, 16.617], [0.27, 9.83, 11.974], [8.47, 1.726, 17.624], [8.937, 4.283, 18.991], [8.093, 6.595, 14.845], [5.85, 2.899, 17.011], [6.712, 0.3, 13.156], [6.372, 9.555, 21.282], [1.293, 7.679, 19.253], [2.353, 8.56, 12.895], [4.822, 8.077, 17.169], [5.986, 9.843, 11.358]]}, "structure_after_r2SCAN": {"cell_angstrom": [10.5, 10.5, 30.0], "elements": "Si Si O O O O Si Si O Si Si Si O O Si O O O O O Si Si Si O Si Si O O Si Si O Si O O O O O Si Si O O O O O O O O O O O Si O Si O O O Si O O O Si O O O O O O O O Si Si O O O O O Hf Hf Hf O O O Hf O O O O O Hf O Hf O Hf O O O O Hf O O Hf O Hf Hf Hf O O Hf Hf O Hf O O O O O Hf O O O O O Hf Hf Hf O Hf O Hf O O O O O O Hf O O O O O Hf O Hf O O O O U U O O O O O O U O O O U O U O U O O O O O U O O O U O", "tags": "11101110100010000010101010011111000100001110011001001010010111100110010111211111121212222121212112221222111211222212111221212112221111222222112111111111111111111111111111111111", "positions_angstrom": [[1.936, 9.989, 12.268], [8.211, 0.972, 8.979], [1.85, 5.732, 9.336], [2.651, 1.291, 7.003], [3.602, 0.965, 19.061], [8.606, 0.692, 12.238], [4.096, 6.537, 11.153], [8.625, 1.405, 5.893], [7.339, 8.347, 12.743], [2.862, 2.906, 6.933], [1.826, 6.92, 8.286], [10.411, 3.842, 5.844], [4.173, 5.166, 10.269], [6.499, 3.457, 7.167], [7.624, 4.631, 7.211], [4.256, 3.054, 6.012], [7.015, 5.874, 6.387], [8.949, 10.359, 5.471], [5.603, 6.994, 11.739], [7.37, 8.236, 5.345], [9.922, 0.484, 11.292], [3.783, 0.12, 7.04], [2.801, 4.479, 9.704], [3.461, 9.398, 6.009], [6.556, 8.308, 11.314], [7.291, 8.768, 8.551], [8.755, 1.414, 7.537], [9.755, 4.088, 10.489], [0.443, 3.401, 11.386], [8.183, 3.954, 10.05], [10.026, 1.876, 14.848], [6.926, 3.727, 12.774], [2.096, 7.242, 5.14], [6.136, 8.044, 7.661], [7.091, 1.838, 5.407], [3.122, 6.193, 12.377], [9.135, 4.276, 6.756], [0.604, 6.722, 5.627], [6.324, 7.329, 6.198], [3.176, 3.6, 8.392], [0.291, 1.814, 11.217], [2.38, 0.679, 13.269], [7.839, 2.369, 9.731], [7.843, 4.937, 8.774], [9.776, 2.42, 5.262], [7.385, 7.985, 9.97], [1.639, 8.374, 9.01], [1.421, 3.504, 6.427], [3.222, 7.095, 7.463], [7.268, 4.397, 11.316], [3.409, 7.758, 5.985], [8.639, 8.682, 7.592], [9.772, 3.362, 14.182], [4.869, 7.239, 5.476], [3.838, 7.854, 10.231], [10.0, 7.893, 5.362], [8.78, 8.806, 5.944], [2.628, 10.148, 10.804], [7.026, 10.352, 8.799], [8.311, 3.392, 13.523], [1.277, 7.779, 17.474], [6.471, 8.128, 15.56], [1.929, 3.709, 10.819], [5.224, 0.85, 6.816], [3.758, 9.966, 8.501], [0.323, 3.742, 12.974], [6.116, 4.832, 13.671], [0.204, 5.249, 5.007], [0.657, 6.54, 7.245], [2.972, 9.109, 9.629], [5.748, 2.313, 6.295], [9.366, 0.174, 9.809], [0.904, 2.813, 16.954], [3.453, 2.325, 16.879], [8.287, 2.672, 24.743], [4.268, 2.382, 14.576], [10.459, 4.557, 17.255], [5.166, 4.535, 20.543], [7.883, 6.208, 19.427], [5.117, 10.291, 13.695], [3.057, 4.885, 15.642], [3.038, 6.177, 24.737], [0.314, 7.777, 20.61], [10.729, 2.675, 24.686], [5.229, 6.112, 16.86], [8.289, 6.171, 24.738], [3.031, 9.676, 24.741], [10.683, 7.928, 22.729], [9.434, 7.924, 24.316], [0.744, 7.056, 14.447], [6.847, 9.672, 23.216], [4.125, 9.678, 20.907], [9.435, 0.921, 24.318], [1.356, 6.098, 21.152], [7.96, 4.418, 22.926], [9.196, 9.226, 14.823], [1.372, 4.3, 18.916], [4.181, 0.923, 24.316], [5.433, 0.922, 22.731], [7.962, 0.92, 22.93], [10.644, 1.0, 20.656], [5.434, 7.921, 22.729], [4.181, 7.925, 24.313], [4.184, 4.424, 24.318], [6.81, 0.971, 16.824], [0.936, 9.688, 21.085], [0.901, 1.11, 18.766], [1.598, 6.177, 23.21], [6.48, 6.827, 13.884], [6.644, 6.278, 21.065], [6.847, 6.171, 23.215], [7.961, 7.923, 22.928], [5.433, 4.422, 22.733], [10.685, 0.923, 22.73], [4.078, 2.77, 20.663], [10.73, 6.176, 24.683], [5.059, 7.952, 20.61], [0.226, 8.97, 17.013], [6.475, 1.027, 18.933], [2.711, 7.927, 22.922], [2.712, 0.926, 22.924], [4.092, 8.469, 18.521], [6.846, 2.669, 23.216], [7.931, 2.67, 19.531], [1.595, 9.676, 23.211], [1.436, 2.633, 20.978], [5.086, 0.886, 20.62], [10.725, 9.676, 24.685], [1.598, 2.675, 23.213], [3.036, 2.676, 24.742], [4.466, 7.101, 14.472], [9.406, 6.065, 20.701], [6.763, 4.444, 19.262], [6.453, 7.884, 18.959], [5.472, 9.672, 24.684], [9.434, 4.42, 24.313], [5.478, 2.672, 24.69], [5.48, 6.176, 24.689], [8.283, 9.672, 24.749], [2.712, 4.425, 22.926], [6.633, 2.563, 21.073], [10.67, 4.48, 20.615], [10.684, 4.421, 22.728], [7.726, 9.599, 19.329], [9.415, 2.831, 20.822], [4.146, 6.199, 20.506], [9.857, 4.406, 15.4], [5.149, 10.388, 16.635], [3.582, 0.698, 15.045], [2.542, 7.048, 14.294], [8.894, 0.626, 19.826], [1.533, 0.494, 16.011], [3.312, 9.374, 15.236], [2.633, 7.525, 16.593], [9.07, 8.222, 19.633], [0.38, 6.463, 17.098], [2.654, 2.602, 18.904], [8.293, 6.688, 17.363], [7.263, 0.91, 14.881], [7.936, 9.818, 17.277], [10.418, 1.022, 16.735], [6.202, 2.295, 12.547], [8.922, 7.911, 16.022], [4.104, 4.119, 18.492], [4.576, 4.046, 16.311], [0.334, 9.862, 11.972], [8.717, 1.954, 17.449], [9.201, 4.413, 18.796], [8.262, 6.562, 14.594], [6.146, 3.011, 16.706], [6.8, 0.312, 13.01], [6.64, 9.702, 21.028], [1.498, 7.848, 19.041], [2.389, 8.592, 12.914], [4.961, 8.127, 16.94], [6.004, 9.824, 11.262]]}, "run_times": ["melt and quench of 2 cells with the learned potential PET-MAD, 64 runs (176 atoms): 2,322 to 5,152 s each on 4 vCPUs (AMD EPYC, Intel Xeon).", "r²SCAN relaxation, 127 runs (176 atoms): 468 to 9,899 s each on 16 vCPUs (AMD EPYC, Intel Xeon).", "HSE06 single point, 4 runs (176 atoms): 691 to 1,403 s each on 16 vCPUs (AMD EPYC, Intel Xeon)."]}